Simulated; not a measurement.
{"formula": "Cu3ScS3", "space_group": "R-3", "property": "Seebeck coefficient against doping and temperature", "of": {"carriers": "electrons"}, "method": {"name": "Boltzmann equation at a constant relaxation time, on HSE06's bands with spin–orbit coupling, as our own script fitted them to its levels and r²SCAN's", "program": "The DFT code and BoltzTraP2 26.3.1", "known_error": "In our only tests with gaps over 1 eV in r²SCAN, on three oxides and TiCoSb, whose gaps reach 2.2 eV, it fell short of all 14 measured coefficients, typically by a third."}, "notes": ["BoltzTraP2 interpolated the bands from 271 k-points that symmetry leaves distinct, and misses further points near the edges by about 3 meV.", "Each mass is that of one parabolic band with as many electrons and the same conductivity or Seebeck coefficient.", "The values without an axis are for grains of all orientations side by side.", "While one sign of carrier conducts, the coefficient depends on how the relaxation time changes with energy, and not on its length. The second set of values has scattering in proportion to the density of states, which in doped crystals missed measurements by more, nearly always falling short, and sometimes had the wrong sign.", "The highest power factor is sought among the dopings of 10¹⁷ to 10²¹ per cm³ that give the coefficient the carriers' own sign, and leave the Fermi level within 0.5 eV of the gap.", "Doping only moves the Fermi level in the static crystal's bands, which is crude at 10²¹ per cm³. Phonon drag and polarons are left out, and whether the crystal can be so doped or so heated isn't calculated.", "The remaining notes are on the crystal's structure and ground state.", "r²SCAN puts Cu's and Ag's filled d levels too high, so such a compound's gap is typically 0.6 to 1.1 eV too narrow, and can close."], "values": {"net_doping_per_cm3": [1e+18, 1e+19, 1e+20, 1e+21], "seebeck_coefficient_microvolt_per_K": {"300 K": [-615, -418, -226, -73], "600 K": [-705, -507, -311, -132], "900 K": [-756, -558, -361, -172]}, "seebeck_coefficient_with_scattering_by_density_of_states_microvolt_per_K": {"300 K": [-559, -361, -172, -28], "600 K": [-645, -447, -251, -75], "900 K": [-697, -499, -302, -116]}, "seebeck_coefficient_by_axis_microvolt_per_K": {"a": {"300 K": [-618, -420, -229, -78], "600 K": [-711, -513, -317, -138], "900 K": [-762, -564, -367, -178]}, "c": {"300 K": [-611, -413, -221, -62], "600 K": [-696, -498, -301, -122], "900 K": [-745, -547, -350, -161]}}, "conductivity_over_relaxation_time_1e18_per_ohm_m_s": {"300 K": [0.028, 0.28, 2.7, 21], "600 K": [0.022, 0.22, 2.1, 18], "900 K": [0.017, 0.17, 1.7, 15]}, "conductivity_over_relaxation_time_by_axis_1e18_per_ohm_m_s": {"a": {"300 K": [0.026, 0.26, 2.6, 21], "600 K": [0.021, 0.21, 2.1, 18], "900 K": [0.017, 0.17, 1.7, 15]}, "c": {"300 K": [0.032, 0.32, 3.1, 22], "600 K": [0.024, 0.24, 2.3, 18], "900 K": [0.018, 0.18, 1.7, 14]}}, "fermi_level_above_the_conduction_band_bottom_eV": {"300 K": [-0.12, -0.06, 0.0, 0.11], "600 K": [-0.31, -0.19, -0.07, 0.09], "900 K": [-0.52, -0.34, -0.16, 0.04]}, "conductivity_mass_in_electron_masses": {"300 K": [1.0, 1.0, 1.0, 1.3], "600 K": [1.3, 1.3, 1.3, 1.6], "900 K": [1.6, 1.6, 1.7, 1.9]}, "seebeck_mass_in_electron_masses": {"300 K": [2.6, 2.6, 2.6, 2.5], "600 K": [2.6, 2.6, 2.6, 2.6], "900 K": [2.6, 2.6, 2.6, 2.5]}, "highest_power_factor_over_relaxation_time_1e10_W_per_m_K2_s": {"300 K": 16, "600 K": 33, "900 K": 44}, "doping_at_that_power_factor_per_cm3": {"300 K": 3e+20, "600 K": 6e+20, "900 K": 9e+20}, "seebeck_coefficient_at_that_power_factor_microvolt_per_K": {"300 K": -151, "600 K": -167, "900 K": -178}, "gap_of_these_bands_eV": 1.95}, "structure": {"cell": {"a": 6.534, "c": 18.449}, "sites": [["Cu", "18f", 0.0001, 0.335, 0.1239], ["Sc", "6c", 0, 0, 0.3337], ["S", "18f", 0.0014, 0.3388, 0.9204]], "relaxed_in": "r²SCAN", "starting_structure": "a calculated one from the Materials Project"}, "ground_state": {"method": "r²SCAN", "program": "dft", "energy_above_hull_meV_per_atom": 10, "magnetic_order": "none"}, "notes_on_the_results": {"notes": ["The bands are r²SCAN's, corrected by a fit to HSE06's own levels at 34 k-points. Near the edges the fit misses a point that is left out of it by about 7 meV, on average.", "The bands have a gap of 1.95 eV, against a gap of 1.19 eV in r²SCAN with spin–orbit coupling.", "Within 0.3 eV of their bottom, the conduction bands have minima at the zone-boundary point k = (0.5, 0, 0.5) (3 valleys). Here k is in the reciprocal axes of the conventional cell. Valleys with a barrier of under 15 meV between them count as one."]}, "run_times": {"this_property": ["r²SCAN+SOC single point with band energies, 8 runs (14 atoms, 50 k-points): from 13 s (bands at 4 k-points) to 35 s (bands at 58 k-points) on 16 vCPUs (AMD EPYC), summing to 3.2 min.", "Gaussian-process model of a hybrid's correction to the bands, 3 runs: 2 s each on 4 vCPUs (AMD EPYC), summing to 6 s.", "HSE06+SOC single point with band energies, 3 runs (14 atoms, 16 k-points, light settings): from 2.6 min to 2.8 min (both of those: bands at 9 k-points) on 16 vCPUs (AMD EPYC), summing to 8.0 min.", "BoltzTraP2, band interpolation and Boltzmann transport (14 atoms, 13 bands, 271 irreducible k-points): 8 s on 4 vCPUs (AMD EPYC).", "BoltzTraP2, band interpolation and search for valleys (14 atoms, 13 bands, 271 irreducible k-points): 4 s on 4 vCPUs (AMD EPYC).", "Together these used 3.0 vCPU-hours."]}}